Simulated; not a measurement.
{"film": "NiAl", "face": "NiAl(100)", "precursor": "Ni(CH2CHCH2)Cp", "co_reactants": ["AlH(CH3)2"], "abbreviations": {"CpH": "cyclopentadiene, C5H6", "Cp": "cyclopentadienyl, C5H5"}, "about": "A calculated cycle of thermal atomic layer deposition (ALD), in growth on one face of the film itself, so it says nothing of nucleation on another material. Its values are calculated, and use a measurement only where they say so. The precursor and the process may never have been tried, and volatility wasn't calculated. * marks an adsorbed species, (g) a gas and (s) a solid. Formulas show which atoms are joined, and no multiple bonds.", "caveat": "In rev-vdW-DF2's tests of this slab with Cl, CO and an adatom, a finer k-mesh than the energies' moved an energy of adsorption by up to 0.02 eV (1.4%), a wider cell (where the site was the same) by 0.007 eV (0.4%), and more held layers by 0.03 eV (1.9%), where the percentages are of those energies' mean size.", "series": ["Thermal ALD on NiAl(100) with AlH(CH3)2, in which the metal's precursor changes", "Thermal ALD on NiAl(100) from Ni(CH2CHCH2)Cp, in which the co-reactant changes", "Thermal ALD from Ni(CH2CHCH2)Cp and AlH(CH3)2, in which the film or its face changes"], "conditions": "Ni(CH2CHCH2)Cp at 10 Pa for 2 s, then AlH(CH3)2 at 100 Pa for 10 s, each followed by 5 s in vacuum. Single AlH(CH3)2 units are in equilibrium with larger molecules, which are taken to land as such units with no barrier.", "method": {"slab": "The slab was cut from the crystal at rev-vdW-DF2's lattice (a = 2.881 Å), and is 8.6 Å thick, with its lowest 57% of atoms held and Al outermost. In rev-vdW-DF2 its surface energy is 26% above that of the lowest face that was tried, (110), at chemical potentials midway between those of the film's equilibria with its two neighbouring solids.", "dft": "Plane-wave PAW DFT in our DFT code. Each adsorbed fragment and each step was calculated alone on a slab about 11 to 14 Å wide. Learned potentials proposed poses and paths, and rev-vdW-DF2 gave the structures and the adsorbates' harmonic vibrations. r²SCAN+rVV10, optB88-vdW and RPBE are single points on those. optB88-vdW is close kin to rev-vdW-DF2, so their agreement shows little. RPBE has no dispersion, and can leave a molecule unbound on those structures, which acts as a false barrier to its landing, so its kinetics means little for bulky precursors.", "network": "The steps were listed by rule: the loss of each ligand, the scissions of small fragments, chosen transfers of H and of ligands, and the ways to volatile products. A step outside that list may be faster. A metal complex or silane that any of our cycles doses is taken only in the pose in which it lands, even where a step makes it on the face. Some have a form that is lower by 0.2 to about 2 eV, so such a step can be far too slow. A larger ligand breaks down only by the one or two routes that a rough search with the learned potential PET-MAD found easiest, and takes H in one order. That choice matters: for one Ru precursor, adding other cycles' carbon fragments cut the growth 7 to 600 times, and the precursor's own deposition thousands of times. The co-reactant by itself runs on all this cycle's steps, which depend on the precursor's ligands, so its own deposit, and whether growth counts as self-limited, can differ greatly between cycles on one face.", "rates": "Harmonic transition-state theory, on the adsorbates' own modes less a saddle's lowest, with those under 50 cm⁻¹ raised to that, and ideal gases with their full entropy. There's no tunnelling, and equivalent paths count once. Diffusion and a molecule's landing in its adsorbed state are assumed to have no barrier. An atom joins or leaves a solid, with no barrier, as a bare adatom. On a flat face a lone one usually lies well above the solid, so the last ligand may leave more easily at a real step or island. A metal atom can also do so with one of the face's O, as at a kink, and in a further run with one halogen. Either can give etching, which may or may not be real. Where DFT's layers of a compound film's own elements, or of Al or Zn, gather into islands, atoms also pass straight between those and the solids, which can speed etching as well as growth, though a step's values are a lone adatom's. Other atoms first have to leave theirs.", "simulation": "Our own mean-field rate equations, with 15 sites a nm² and nothing fitted to measurements, ran from the clean face for up to 100 cycles. Residues can go on building up for thousands, so even a growth that isn't marked as still changing may later fall, or stop. By-products never return, one with a metal, Si or B but no C or H leaves no faster than its vapour pressure in that functional allows (where it isn't also a reactant, and the calculated solids and 100 Pa of O2 can make it up; RPBE's is often many powers of ten above the others', and can give false etching), and the face keeps its structure. In a cycle, residues stay on top and block the face, and a solid that their chemical potentials favour is only noted. The precursor was also run by itself, on the steps that all its cycles on this face share, and once more with its metal's carbides, nitrides, oxides and phosphides free to grow and one atomic layer of the film within reach. Any carbon of its own can also become graphite, with no barrier, in a third such run, and in no other. In those three its own O, and its N except on a nitride, are crowded as its other fragments are. No other solid has a surface of its own, so the model can miss the growth of an oxide that ends a real window. The cycles ended sooner only where they repeated exactly, or were very slow to integrate. Any others are marked as still changing if their deposit varied by over 5% plus 0.005 atoms a nm² in the last 30, unless they swing. A swing's mean can depend on the time steps. The metal and each calculated compound of the film's two elements can grow, with no barrier to nucleation or to mixing, though a bare metal atom reaches a compound only through its pure solid, and one atomic layer of the earlier film can react in each cycle, or in the whole of a reactant's run by itself. Many windows rest on that depth. Bare foreign adatoms that are under 1e-20 a site name no solid, unless the face also holds islands of them, or bare carbon chains.", "crowding": "A fragment's binding weakens as in DFT's layers of it, or of one with the same two or more atoms other than H, and steeply beyond the densest, which a small cell can make too sharp for a large ligand. Any other, and NH3, is raised by the layer's spreading pressure times its van der Waals footprint, and if it's volatile by at most its binding. Any attraction in DFT's layers is left out, unless single atoms gather into islands. A gas with a calculated vapour pressure counts as volatile above 1e-4 Pa, a sharp switch that can itself start or stop the growth. Only this cycle's own layers lend their curves, so another cycle on this face may crowd the same fragment differently. A molecule that may lie on top of the layer takes almost no room, so one that evaporates slowly can pile up past a layer. A metal complex's saddle is raised as its reactants are, and any other by the mean of its two sides. There are no hydrogen bonds between unlike species, so NH3 and H2O are hindered too much. In 5678 of our rev-vdW-DF2 calculations of a fragment or a saddle in a layer of another, made after this rule was chosen, the mean rise was 0.52 eV, and 0.80 eV by this rule, whose mean error was 0.50 eV (77% of the rises' mean size). 40% of those layers were of O, CO, Cl or F, and 75% on pure metals. A full layer can jam, since a step's products need their whole size in it, which can give a false lack of growth. Growth can be very sensitive to those sizes: making one residue 7% smaller cut one cycle's a hundredfold, and giving fragments that differ only in H their own sizes, in place of one, moved some onsets by over 200 K, in several functionals alike. The model also assumes that H crowds only H, that bare metal atoms crowd only each other, that a co-reactant's own O, N, halogen, Si, B, Al or Zn species crowd only each other (but for O beside a halide or oxide precursor), and that all the rest crowd each other. In DFT's layers those groups do crowd each other. The assumption stands in for a real layer's defects and for reactions on top of it, so the groups' amounts can add up to more than a real face holds. One further run has a single group. Where a layer was calculated in two cells, and its lone fragment binds more strongly in the wider one than in the narrower, that gain is left out, as is any smaller repulsion."}, "checks_against_measurements": ["This model missed our pass mark against published processes (70% of each outcome right, and temperatures within 50 K, better than guessing their median and 75% in order). So did an earlier version, whose cases guided its changes. It ran at its own doses, on flat faces, and is fitted to no case, but wasn't built blind to any. Growth counted, self-limited or not, at any temperature that the paper tried, unless one foreign solid stayed favoured. The figures are rev-vdW-DF2's. Its new cases are too few for a pass. Of 6 processes that grew the metal, it grew it in 3, but all of those are just old cases with one more dose. In 6 that grew an oxide or a nitride, it grew no metal, but nothing else either. For 7 precursors, its temperatures of decomposition were a mean 219 K from the published ones (42% of the absolute temperature; +162 K with its sign), or 120 K (23%; +40 K) if their carbon can become graphite, against 85 K for guessing their median. Many of the published ones are only upper bounds, and one is disputed. On the old cases, which are no test of the changes, it grew the metal in 19 of the 24 that did (RPBE in 4, and rev-vdW-DF2 in 2 if every adsorbate crowds every other), and wrongly in 3 of the 11 that didn't. It was off by 78 K (16%; +58 K) in 18 lowest reported temperatures of growth, against 47 K for guessing, and by 267 K (50%; +255 K) in 8 of decomposition, or 126 K (24%; +37 K) with graphite, against 86 K. Temperatures outside 50 to 650 °C count as those ends, and without graphite 9 of the 15 precursors didn't decompose below 650 °C. Most of the processes that grew the metal burn the ligands of Ru, Rh or Ir, and none confirms the model's growth from a chloride, or of a silicide or an aluminide.", "The model also missed our pass mark on published processes for Co, Cu, Ni, Pt, W and four nitrides, with no silicide or aluminide among them. They were listed beforehand, but the model was then changed after runs on closely related cycles, and a few weren't calculated. In rev-vdW-DF2 it grew the metal in 13 of 15 that did (7 if every adsorbate crowds every other, and 4 in RPBE), though two of those were only a Cu precursor's own decomposition. The count stayed at 13 until more of nitrogen's steps were added, which made it 14, but that came after these results had been seen, so the gain is no test. It grew the metal in just 2 of 12 more that had been set aside as poorer tests. It grew a conducting nitride in 2 of 10 that did, and only from 450 °C. Of 28 that gave an oxide, another nitride or nothing, it wrongly grew the conductor in 11 (4 with that crowding), and nothing in 14. With O₂ or O₃ as the only co-reactant, all 12 processes of Co, Cu, Ni and W really gave oxides, but it gave the metal in 7. It was off by a mean 122 K (23% of the absolute temperature; +89 K with its sign) in 11 lowest reported temperatures of growth, most of all on the nitrides, against 79 K for guessing their median. In 11 temperatures of decomposition, many only bounds and none on Cu or Ni, it was off by 264 K (51%; +264 K), or 135 K (26%; +84 K) with graphite, against 66 K. Those figures count as 650 °C the 2 that didn't grow below that, and the 7 that didn't decompose (1 with graphite).", "Against the tabulated enthalpies of 26 whole reactions of 12 precursors (halides, carbonyls and RuO₄), for each molecule of precursor, the mean absolute error was 1.57 eV (47% of the mean size) in rev-vdW-DF2, 1.59 (47%) in r²SCAN+rVV10, 1.94 (57%) in optB88-vdW and 1.76 (52%) in RPBE. Every one was too far uphill in every method, so the methods' spread doesn't show this error. VASP repeated three of them in all but RPBE, and was a further 0.05 to 0.36 eV uphill (2% to 13% of the error). In rev-vdW-DF2, 93 differences between them of over 0.3 eV (5.1 on average) were 15% off, and 95% had the right sign. So rev-vdW-DF2 missed our pass mark (0.5 eV and 15%). For 3 that burn two precursors' ligands, the mean absolute error was 5.53 eV (8.9% of the mean size) in rev-vdW-DF2, 4.46 (7.1%) in r²SCAN+rVV10, 5.67 (9.1%) in optB88-vdW and 4.88 (7.8%) in RPBE. So rev-vdW-DF2 missed our pass mark (the same).", "Against 15 barriers of small molecules on Ru, Rh, Ir and NiAl, derived from measurements (three are those of functionals that match molecular beams, one of them RPBE), the mean absolute error was 0.41 eV (46% of the mean size) in rev-vdW-DF2, 0.50 (55%) in r²SCAN+rVV10, 0.35 (39%) in optB88-vdW and 0.16 (18%) in RPBE. On average rev-vdW-DF2 put the 7 from the gas 0.56 eV (77%) too low, the 5 splittings on the surface 0.29 eV (31%) too low and the 3 recombinations 0.28 eV (22%) too high. In rev-vdW-DF2, 29 differences between them of over 0.2 eV (0.87 on average) were 58% off, and 86% had the right sign. So rev-vdW-DF2 missed our pass mark (0.2 eV and 25%, with differences under 50% off and 85% right in sign). RPBE met it. Trends between faces are barely tested. No measured case had a halogen, a precursor or a large ligand, or was on Mo or a silicide.", "Against 9 binding energies of H, O and small molecules on Ru, Rh and Ir, derived from measurements, the mean absolute error was 0.33 eV (29% of the mean size) in rev-vdW-DF2, 0.49 (43%) in r²SCAN+rVV10, 0.33 (29%) in optB88-vdW and 0.29 (25%) in RPBE. In rev-vdW-DF2, all of them were too strong. RPBE's error is mostly that of NH₃ and two alkanes, which it binds too weakly or not at all. In rev-vdW-DF2, 7 differences between them of over 0.2 eV (0.61 on average) were 25% off, and 100% had the right sign. So rev-vdW-DF2 missed our pass mark (0.2 eV and 25%, with differences under 50% off and 85% right in sign). Trends between faces are barely tested. No measured case had a halogen, a precursor or a large ligand, or was on Mo or a compound."], "this_network": {"fragments": 62, "steps": {"with a saddle": 84, "with no saddle on their lowest proposed path": 8, "with an estimated top": 3}, "layers": 12}, "how_steps_are_given": "Each functional's list is the reaction energy and the barrier (electronic, in eV), and log10 of the rate constant per second at 200, 300 and 400 °C. All are for the bare face, and count from reactants that lie apart, so crowding changes them. A rate is the constant times each reactant's coverage, and a landing's is for one site at its dose's pressure. The bonds and the prefactor are rev-vdW-DF2's, and the prefactor goes with the electronic barrier at 300 °C. The lists of fastest steps rank only scissions, chosen transfers and desorption, and not additions or most other reverse steps, which may be faster.", "cycle": {"simulation": "rev-vdW-DF2's at 50 °C", "outcome": "growth, off the film's composition; the co-reactant by itself, from the clean face, goes on depositing its own metal", "its last cycle's balance for each Ni atom, to two figures, without traces but with side reactions, which an endless supply of gas can make huge": "Ni(CH2CHCH2)Cp(g) + 8.3 [AlH(CH3)2]2(g) + 37 AlH(CH3)2(g) → 0.01 Ni2Al3(s) + 0.98 NiAl3(s) + 14 Al(s) + 0.19 Al(CH3)2Cp(g) + Al(CH2CHCH2)(CH3)2(g) + 0.81 AlCp(g) + 35 Al(CH3)3(g) + 27 H2(g)", "doubt": "For its gases to leave at 50 °C, the model's crowding has to weaken their binding: Al(CH2CHCH2)(CH3)2's by at least 1.4 eV and AlCp's by at least 1.4 eV. On a real face they may stay, or react in another way.", "route": "One closed route along that cycle's net flows, for one unit of NiAl3. Others run beside it, so its net reaction needn't be the balance.", "net": {"reaction": "Ni(CH2CHCH2)Cp(g) + 13 AlH(CH3)2(g) → NiAl3(s) + Al(CH2CHCH2)(CH3)2(g) + AlCp(g) + 8 Al(CH3)3(g) + 13/2 H2(g)", "electronic energy, and free energy at 200, 300 and 400 °C with each gas at 1 bar, in eV": {"rev-vdW-DF2": [-7.35, -7.26, -7.3, -7.34], "r²SCAN+rVV10": [-7.76, -7.66, -7.7, -7.74], "optB88-vdW": [-6.9, -6.81, -6.85, -6.88], "RPBE": [-6.73, -6.63, -6.68, -6.71]}, "agreement": "The functionals agree on the sign at 300 °C, where they differ by up to 1.02 eV, or 14% of its mean size.", "by_other_methods": {"about": "Enthalpy at 298 K, partly from measurement. The gases and the solid's free atoms are in each method, in Gaussians, with rev-vdW-DF2's vibrations. The atoms condense by their elements' measured enthalpies of sublimation (CRC Handbook, 2000), and a compound forms from its elements in rev-vdW-DF2. It has no spin–orbit coupling, whose lowering of a heavy atom would put deposition further downhill. No rate or simulation uses it. Against the tabulated enthalpies of 12 reductions of gaseous halides and oxides by H₂, the mean absolute error was 0.46 eV (20% of the mean size) in ωB97M-V, 0.55 (23%) in ωB97M(2) and 0.35 (15%) in CCSD(T). So ωB97M-V missed our pass mark (0.5 eV and 15%). On the 26 reactions by which the slabs' methods were checked, the mean absolute error was 0.72 eV (21% of the mean size) in ωB97M-V, 0.85 (25%) in ωB97M(2) and 0.32 (9.4%) in CCSD(T). On the 3 that burn ligands, the mean absolute error was 1.68 eV (2.7% of the mean size) in ωB97M-V, 1.68 (2.7%) in ωB97M(2) and 0.32 (2.1%) in CCSD(T) (on the 1 that gave a value). No scored case had Rh or Ir. The double hybrid ωB97M(2) can break down on Ni and Co complexes: it gives 4.0 eV for Ni(CO)4 → Ni + 4 CO, over twice CCSD(T)'s 1.9. No scored case had Co.", "enthalpy_at_25_°C_eV": {"CCSD(T)": -6.65, "ωB97M-V": -7.57, "ωB97M(2)": -5.56}}}, "doses": [{"dose": "Ni(CH2CHCH2)Cp", "sum": "Ni(CH2CHCH2)Cp(g) + AlH2(CH3)* + Al(CH3)* + 3 Al* → NiAl3(s) + Al(CH2CHCH2)(CH3)2(g) + AlCp(g) + 2 H*", "steps": [{"step": "Ni(CH2CHCH2)Cp(g) → Ni(CH2CHCH2)(Cp)*", "rev-vdW-DF2": [-3.69, 0.0, 3.8, 3.8, 3.7], "r²SCAN+rVV10": [-3.88, 0.0, 3.8, 3.8, 3.7], "optB88-vdW": [-3.78, 0.0, 3.8, 3.8, 3.7], "RPBE": [-1.91, 0.0, 3.8, 3.8, 3.7]}, {"step": "AlH2(CH3)* → AlH(CH3)* + H*", "rev-vdW-DF2": [-0.14, 0.38, 9.5, 10.2, 10.7], "r²SCAN+rVV10": [-0.11, 0.47, 8.6, 9.4, 10.0], "optB88-vdW": [-0.16, 0.38, 9.6, 10.2, 10.7], "RPBE": [-0.2, 0.36, 9.7, 10.3, 10.8], "bonds_at_the_saddle": "Al–H 3.11 Å", "log10_prefactor": 13.5}, {"step": "AlH(CH3)* → AlH* + CH3*", "rev-vdW-DF2": [-0.22, 0.72, 4.8, 6.0, 6.9], "r²SCAN+rVV10": [-0.16, 0.81, 3.7, 5.2, 6.2], "optB88-vdW": [-0.27, 0.71, 4.9, 6.1, 7.0], "RPBE": [-0.18, 0.88, 3.0, 4.6, 5.7], "bonds_at_the_saddle": "Al–C 3.27 Å", "log10_prefactor": 12.3}, {"step": "AlH* → Al* + H*", "rev-vdW-DF2": [-0.28, 0.42, 8.7, 9.4, 10.0], "r²SCAN+rVV10": [-0.34, 0.47, 8.2, 9.1, 9.7], "optB88-vdW": [-0.27, 0.46, 8.3, 9.1, 9.7], "RPBE": [-0.15, 0.58, 7.0, 8.1, 8.8], "bonds_at_the_saddle": "Al–H 2.79 Å", "log10_prefactor": 13.2}, {"step": "Ni(CH2CHCH2)(Cp)* → Ni(CH2CHCH2)* + (Cp)*", "rev-vdW-DF2": [-1.24, 0.18, 10.4, 10.9, 11.2], "r²SCAN+rVV10": [-1.31, 0.18, 10.4, 10.9, 11.2], "optB88-vdW": [-1.22, 0.18, 10.5, 10.9, 11.2], "RPBE": [-1.4, 0.02, 12.1, 12.3, 12.4], "bonds_at_the_saddle": "Ni–C 2.69 Å", "log10_prefactor": 12.5}, {"step": "Al* + (Cp)* → Al(Cp)*", "rev-vdW-DF2": [0.95, 1.54, -3.4, -0.5, 1.5], "r²SCAN+rVV10": [1.11, 1.71, -5.2, -2.1, 0.2], "optB88-vdW": [0.94, 1.53, -3.3, -0.5, 1.5], "RPBE": [1.07, 1.58, -3.8, -0.9, 1.2], "bonds_at_the_saddle": "Al–C 2.66 Å", "log10_prefactor": 13.0}, {"step": "Al(Cp)* → AlCp(g)", "rev-vdW-DF2": [2.57, 2.57, -9.3, -4.5, -1.2], "r²SCAN+rVV10": [2.79, 2.79, -11.6, -6.4, -2.8], "optB88-vdW": [2.61, 2.61, -9.7, -4.8, -1.4], "RPBE": [1.37, 1.37, 3.5, 6.0, 7.8], "log10_prefactor": 18.1}, {"step": "Ni(CH2CHCH2)* → Ni(CH2CHCH)* + H*", "rev-vdW-DF2": [-0.04, 0.85, 5.7, 7.0, 7.9], "r²SCAN+rVV10": [-0.02, 0.91, 5.0, 6.4, 7.4], "optB88-vdW": [-0.12, 0.84, 5.7, 7.0, 7.9], "RPBE": [-0.03, 0.93, 4.8, 6.2, 7.3], "bonds_at_the_saddle": "C–H 1.66 Å", "log10_prefactor": 14.4}, {"step": "Ni(CH2CHCH)* → Ni* + CH2CHCH*", "rev-vdW-DF2": [-0.01, 0.45, 8.5, 9.3, 9.9], "r²SCAN+rVV10": [0.32, 0.66, 6.3, 7.5, 8.3], "optB88-vdW": [-0.15, 0.37, 9.4, 10.0, 10.5], "RPBE": [-0.01, 0.5, 8.0, 8.9, 9.5], "bonds_at_the_saddle": "Ni–C 2.71 Å", "log10_prefactor": 13.3}, {"step": "Ni* → Ni(s)", "reaction_energy_eV": {"rev-vdW-DF2": 0.21, "r²SCAN+rVV10": -0.05, "optB88-vdW": 0.28, "RPBE": 0.38}}, {"step": "1/3 Ni(s) + Al* → 1/3 NiAl3(s)", "times": "3", "reaction_energy_eV": {"rev-vdW-DF2": -0.03, "r²SCAN+rVV10": -0.04, "optB88-vdW": 0.03, "RPBE": -0.04}}, {"step": "Ni(CH2CHCH2)(Cp)* → Ni(Cp)* + CH2CHCH2*", "rev-vdW-DF2": [-1.28, 0.13, 11.3, 11.5, 11.6], "r²SCAN+rVV10": [-1.33, 0.15, 11.1, 11.3, 11.5], "optB88-vdW": [-1.28, 0.11, 11.5, 11.7, 11.8], "RPBE": [-1.71, 0.19, 10.7, 11.0, 11.2], "bonds_at_the_saddle": "Ni–C 3.27 Å", "log10_prefactor": 12.6}, {"step": "Ni(Cp)* + CH2CHCH* → Ni(CH2CHCH)(Cp)*", "rev-vdW-DF2": [0.89, 1.5, 3.4, 4.8], "r²SCAN+rVV10": [0.88, 1.11, 1.5, 3.5, 4.8], "optB88-vdW": [0.91, 1.08, 1.8, 3.7, 5.0], "RPBE": [1.28, 1.49, -2.5, 0.1, 2.0], "bonds_at_the_saddle": "Ni–C 2.61 Å", "log10_prefactor": 13.2}, {"step": "Ni(CH2CHCH)(Cp)* + H* → Ni(CH2CHCH2)(Cp)*", "rev-vdW-DF2": [0.39, 1.17, 0.8, 3.0, 4.5], "r²SCAN+rVV10": [0.42, 1.3, -0.7, 1.8, 3.5], "optB88-vdW": [0.43, 1.19, 0.6, 2.8, 4.4], "RPBE": [0.36, 1.04, 2.1, 4.1, 5.4], "bonds_at_the_saddle": "C–H 1.42 Å", "log10_prefactor": 13.2}, {"step": "Al(CH3)* + CH2CHCH2* → Al(CH2CHCH2)(CH3)*", "rev-vdW-DF2": [1.09, 1.13, 0.4, 2.5, 3.9], "r²SCAN+rVV10": [1.19, 1.19, 0.2, 2.3, 3.8], "optB88-vdW": [1.07, 1.17, 0.0, 2.1, 3.6], "RPBE": [1.22, 1.34, -1.9, 0.6, 2.3], "bonds_at_the_saddle": "Al–C 2.44 Å", "log10_prefactor": 12.4}, {"step": "Al(CH2CHCH2)(CH3)* + CH3* → Al(CH2CHCH2)(CH3)2*", "rev-vdW-DF2": [0.32, 0.63, 4.6, 5.8, 6.6], "r²SCAN+rVV10": [0.22, 0.48, 6.2, 7.1, 7.8], "optB88-vdW": [0.36, 0.72, 3.6, 5.0, 5.9], "RPBE": [0.51, 0.92, 1.5, 3.3, 4.5], "bonds_at_the_saddle": "Al–C 2.69 Å", "log10_prefactor": 11.3}, {"step": "Al(CH2CHCH2)(CH3)2* → Al(CH2CHCH2)(CH3)2(g)", "rev-vdW-DF2": [2.67, 2.67, -8.9, -3.9, -0.5], "r²SCAN+rVV10": [2.8, 2.8, -10.3, -5.1, -1.5], "optB88-vdW": [2.75, 2.75, -9.7, -4.6, -1.1], "RPBE": [1.39, 1.39, 4.8, 7.3, 9.1], "log10_prefactor": 19.5}]}, {"dose": "AlH(CH3)2", "sum": "13 AlH(CH3)2(g) + 2 H* → 8 Al(CH3)3(g) + AlH2(CH3)* + Al(CH3)* + 3 Al* + 13/2 H2(g)", "steps": [{"step": "AlH(CH3)2(g) → AlH(CH3)2*", "times": "13", "rev-vdW-DF2": [-2.17, 0.0, 3.7, 4.8, 4.9], "r²SCAN+rVV10": [-2.44, 0.0, 2.7, 4.1, 4.8], "optB88-vdW": [-2.15, 0.0, 3.6, 4.7, 4.9], "RPBE": [-1.47, 0.0, 4.6, 5.0, 4.9]}, {"step": "AlH(CH3)2* → AlH(CH3)* + CH3*", "times": "13", "rev-vdW-DF2": [-0.66, 0.0, 12.6, 12.6, 12.6], "r²SCAN+rVV10": [-0.63, 0.02, 12.4, 12.4, 12.4], "optB88-vdW": [-0.71, 0.0, 12.7, 12.7, 12.7], "RPBE": [-0.81, 0.0, 12.7, 12.7, 12.6], "bonds_at_the_saddle": "Al–C 2.36 Å", "log10_prefactor": 12.6}, {"step": "AlH(CH3)* → Al(CH3)* + H*", "times": "9", "rev-vdW-DF2": [-0.27, 0.37, 9.7, 10.3, 10.8], "r²SCAN+rVV10": [-0.23, 0.46, 8.7, 9.5, 10.1], "optB88-vdW": [-0.31, 0.37, 9.7, 10.4, 10.8], "RPBE": [-0.34, 0.35, 9.9, 10.5, 10.9], "bonds_at_the_saddle": "Al–H 2.79 Å", "log10_prefactor": 13.6}, {"step": "AlH(CH3)* → AlH* + CH3*", "times": "3", "values": "as above"}, {"step": "Al(CH3)* + CH3* → Al(CH3)2*", "times": "8", "rev-vdW-DF2": [0.82, 0.88, 2.4, 4.0, 5.1], "r²SCAN+rVV10": [0.79, 0.94, 1.7, 3.4, 4.7], "optB88-vdW": [0.89, 0.9, 2.2, 3.8, 5.0], "RPBE": [0.97, 1.04, 0.7, 2.6, 3.9], "bonds_at_the_saddle": "Al–C 2.98 Å", "log10_prefactor": 11.7}, {"step": "Al(CH3)2* + CH3* → Al(CH3)3*, with no saddle by assumption", "times": "8", "note": "Many starts of Al(CH3)3* fell apart as they relaxed on the learned potential PET-MAD, so the simulation lets it split and rejoin with no saddle, beside any path that has one. DFT didn't test that.", "reaction_energy_eV": {"rev-vdW-DF2": 0.74, "r²SCAN+rVV10": 0.69, "optB88-vdW": 0.77, "RPBE": 0.96}}, {"step": "Al(CH3)3* → Al(CH3)3(g)", "times": "8", "rev-vdW-DF2": [1.49, 1.49, 3.5, 6.1, 7.9], "r²SCAN+rVV10": [1.74, 1.74, 0.9, 3.9, 6.0], "optB88-vdW": [1.47, 1.47, 3.7, 6.2, 8.0], "RPBE": [0.5, 0.5, 13.0, 13.1, 13.1], "log10_prefactor": 19.2}, {"step": "AlH* → Al* + H*", "times": "3", "values": "as above"}, {"step": "AlH(CH3)* + H* → AlH2(CH3)*", "rev-vdW-DF2": [0.14, 0.52, 7.7, 8.6, 9.3], "r²SCAN+rVV10": [0.11, 0.58, 7.0, 8.1, 8.8], "optB88-vdW": [0.16, 0.54, 7.5, 8.4, 9.1], "RPBE": [0.2, 0.56, 7.2, 8.2, 8.9], "bonds_at_the_saddle": "Al–H 3.11 Å", "log10_prefactor": 13.2}, {"step": "2 H* → H2*", "times": "13/2", "rev-vdW-DF2": [1.0, 1.2, 0.7, 2.9, 4.5], "r²SCAN+rVV10": [1.13, 1.35, -0.9, 1.6, 3.4], "optB88-vdW": [1.07, 1.28, -0.2, 2.2, 3.9], "RPBE": [0.84, 1.16, 1.1, 3.3, 4.8], "bonds_at_the_saddle": "H–H 0.83 Å", "log10_prefactor": 13.5}, {"step": "H2* → H2(g)", "times": "13/2", "rev-vdW-DF2": [0.04, 0.04, 11.3, 11.2, 11.1], "r²SCAN+rVV10": [0.03, 0.03, 11.4, 11.3, 11.2], "optB88-vdW": [0.05, 0.05, 11.2, 11.1, 11.0], "RPBE": [0.0, 0.0, 11.7, 11.5, 11.4], "log10_prefactor": 11.5}]}]}, "competing_reactions": {"fastest_steps_of_each_reactant_and_ligand": {"Ni(CH2CHCH2)(Cp)*": [{"step": "Ni(CH2CHCH2)(Cp)* → Ni(Cp)* + CH2CHCH2*", "values": "as above"}, {"step": "Ni(CH2CHCH2)(Cp)* → Ni(CH2CHCH2)* + (Cp)*", "values": "as above"}, {"step": "Ni(CH2CHCH2)(Cp)* → Ni(CH2CHCH)(Cp)* + H*", "rev-vdW-DF2": [-0.39, 0.78, 5.1, 6.4, 7.3], "r²SCAN+rVV10": [-0.42, 0.88, 4.0, 5.5, 6.6], "optB88-vdW": [-0.43, 0.75, 5.4, 6.7, 7.5], "RPBE": [-0.36, 0.68, 6.1, 7.2, 8.0], "bonds_at_the_saddle": "C–H 1.42 Å", "log10_prefactor": 13.3}, {"step": "Ni(CH2CHCH2)(Cp)* → Ni(CH2CHCH2)Cp(g)", "rev-vdW-DF2": [3.69, 3.69, -21.4, -14.4, -9.6], "r²SCAN+rVV10": [3.88, 3.88, -23.5, -16.1, -11.0], "optB88-vdW": [3.78, 3.78, -22.4, -15.2, -10.2], "RPBE": [1.91, 1.91, -2.5, 1.2, 3.7], "log10_prefactor": 18.0}], "AlH(CH3)2*": [{"step": "AlH(CH3)2* → AlH(CH3)* + CH3*", "values": "as above"}, {"step": "AlH(CH3)2* → Al(CH3)2* + H*", "rev-vdW-DF2": [-0.11, 0.43, 9.4, 10.1, 10.6], "r²SCAN+rVV10": [-0.07, 0.52, 8.3, 9.2, 9.9], "optB88-vdW": [-0.13, 0.42, 9.4, 10.1, 10.6], "RPBE": [-0.17, 0.42, 9.4, 10.1, 10.6], "bonds_at_the_saddle": "Al–H 3.35 Å", "log10_prefactor": 13.8}, {"step": "AlH(CH3)2* → AlH(CH3)2(g)", "rev-vdW-DF2": [2.17, 2.17, -4.7, -0.8, 1.9], "r²SCAN+rVV10": [2.44, 2.44, -7.5, -3.2, -0.1], "optB88-vdW": [2.15, 2.15, -4.4, -0.6, 2.1], "RPBE": [1.47, 1.47, 2.8, 5.3, 7.1], "log10_prefactor": 18.3}], "CH2CHCH2*": [{"step": "CH2CHCH2* → CH2CHCH* + H*", "rev-vdW-DF2": [-0.01, 1.28, 1.6, 3.7, 5.2], "r²SCAN+rVV10": [0.04, 1.34, 1.0, 3.2, 4.8], "optB88-vdW": [-0.06, 1.29, 1.4, 3.6, 5.1], "RPBE": [0.08, 1.29, 1.5, 3.6, 5.1], "bonds_at_the_saddle": "C–H 1.57 Å", "log10_prefactor": 15.0}], "(Cp)*": [{"step": "(Cp)* → cyclo[CCHCHCHCH]* + H*", "rev-vdW-DF2": [0.23, 1.55, -2.0, 0.6, 2.5], "r²SCAN+rVV10": [0.15, 1.56, -2.1, 0.6, 2.5], "optB88-vdW": [0.21, 1.63, -2.8, 0.0, 1.9], "RPBE": [0.24, 1.66, -3.2, -0.3, 1.7], "bonds_at_the_saddle": "C–H 1.52 Å", "log10_prefactor": 14.3}, {"step": "(Cp)* → CHCHCHCHCH*", "rev-vdW-DF2": [0.13, 1.61, -3.2, -0.3, 1.8], "r²SCAN+rVV10": [0.11, 1.66, -3.7, -0.7, 1.4], "optB88-vdW": [0.05, 1.55, -2.5, 0.3, 2.3], "RPBE": [0.16, 1.61, -3.2, -0.3, 1.8], "bonds_at_the_saddle": "C–C 2.47 Å", "log10_prefactor": 13.9}], "CH3*": [{"step": "CH3* → CH2* + H*", "rev-vdW-DF2": [-0.2, 1.3, -0.3, 1.8, 3.4], "r²SCAN+rVV10": [-0.18, 1.35, -0.9, 1.4, 2.9], "optB88-vdW": [-0.26, 1.34, -0.7, 1.5, 3.0], "RPBE": [-0.08, 1.41, -1.5, 0.8, 2.5], "bonds_at_the_saddle": "C–H 1.59 Å", "log10_prefactor": 13.2}, {"step": "CH3* → CH3(g)", "rev-vdW-DF2": [2.71, 2.71, -12.1, -7.3, -4.0], "r²SCAN+rVV10": [2.61, 2.61, -11.1, -6.5, -3.3], "optB88-vdW": [2.72, 2.72, -12.2, -7.4, -4.1], "RPBE": [2.31, 2.31, -7.9, -3.9, -1.0], "log10_prefactor": 16.5}]}, "the_precursor_alone": {"about": "One dose and purge of the precursor on the clean face at 400 °C, in rev-vdW-DF2's simulation.", "gases_given_off_less_taken_up_per_nm2": {"H2(g)": 4.8, "Ni(CH2CHCH2)Cp(g)": -4.7, "AlCp(g)": 4.1, "C2H2(g)": 0.69, "CpH(g)": 0.3, "CH3CHCH2(g)": 0.071}, "left_on_each_nm2": {"Ni*": 7.2, "CHCHCH*": 4.0, "C*": 0.68, "Al(Cp)*": 0.27, "CHCHCHCCH*": 0.079}, "one_of_its_routes": "5/2 NiAl(s) + Ni(CH2CHCH2)Cp(g) → 1/2 Ni5Al3(s) + AlCp(g) + Ni* + CHCHCH* + H2(g)", "steps": [{"step": "Ni(CH2CHCH2)Cp(g) → Ni(CH2CHCH2)(Cp)*", "values": "as above"}, {"step": "Ni(CH2CHCH2)(Cp)* → Ni(CH2CHCH2)* + (Cp)*", "values": "as above"}, {"step": "Ni(CH2CHCH2)* → Ni(CH2CHCH)* + H*", "values": "as above"}, {"step": "Ni(CH2CHCH)* → Ni* + CH2CHCH*", "values": "as above"}, {"step": "CH2CHCH* → CHCHCH* + H*", "rev-vdW-DF2": [-0.62, 0.88, 5.4, 6.9, 7.9], "r²SCAN+rVV10": [-0.79, 0.89, 5.3, 6.8, 7.8], "optB88-vdW": [-0.67, 0.88, 5.5, 6.9, 7.9], "RPBE": [-0.6, 0.88, 5.4, 6.9, 7.9], "bonds_at_the_saddle": "C–H 1.64 Å", "log10_prefactor": 14.6}, {"step": "2 H* → H2*", "values": "as above"}, {"step": "H2* → H2(g)", "values": "as above"}, {"step": "5/2 NiAl(s) → 1/2 Ni5Al3(s) + Al*", "reaction_energy_eV": {"rev-vdW-DF2": 0.49, "r²SCAN+rVV10": 0.64, "optB88-vdW": 0.39, "RPBE": 0.51}}, {"step": "Al* + (Cp)* → Al(Cp)*", "values": "as above"}, {"step": "Al(Cp)* → AlCp(g)", "values": "as above"}]}, "by_thermodynamics": {"about": "Each reactant's most favourable overall reaction by itself or with the film, whatever its rate, among the calculated solids and this network's gases, by rev-vdW-DF2's free energy at 300 °C.", "Ni(CH2CHCH2)Cp": {"reaction": "3/2 NiAl(s) + Ni(CH2CHCH2)Cp(g) → 1/2 Ni5Al3(s) + 11/2 C(s) + 5/2 CH4(g)", "electronic energy, and free energy at 200, 300 and 400 °C with each gas at 1 bar, in eV": {"rev-vdW-DF2": [-4.69, -5.39, -5.53, -5.65], "r²SCAN+rVV10": [-4.73, -5.43, -5.56, -5.68], "optB88-vdW": [-4.82, -5.52, -5.65, -5.78], "RPBE": [-3.86, -4.56, -4.69, -4.82]}, "agreement": "The functionals agree on the sign at 300 °C, where they differ by up to 0.96 eV, or 18% of its mean size."}, "AlH(CH3)2": {"reaction": "2 NiAl(s) + AlH(CH3)2(g) → Ni2Al3(s) + 1/4 C(s) + 7/4 CH4(g)", "electronic energy, and free energy at 200, 300 and 400 °C with each gas at 1 bar, in eV": {"rev-vdW-DF2": [-2.04, -1.97, -1.98, -1.99], "r²SCAN+rVV10": [-2.14, -2.07, -2.08, -2.09], "optB88-vdW": [-1.98, -1.91, -1.92, -1.93], "RPBE": [-1.93, -1.87, -1.88, -1.88]}, "agreement": "The functionals agree on the sign at 300 °C, where they differ by up to 0.20 eV, or 10% of its mean size."}}, "decomposition_in_the_gas": {"method": "Single points in Gaussian bases in our DFT code, on PBE0-D3(BJ) structures, for the single steps that a search with the learned potential OrbMol-v2 found likeliest. Saddles have transition-state theory's rates, and bonds that break without one a ceiling, from rejoining at every collision. The rates are for 10 Pa of the vapour in 100 Pa of N2, and are forward ones alone, so less is lost where the products rejoin. Surfaces, chains and routes of several steps aren't counted, and can be far faster. Against 5 measured rates of silanes' and aluminium alkyls' eliminations at high pressure, the rates were off by a mean factor of 18.1 in ωB97M-V, 19.8 in PBE0-D3(BJ) and 86.0 in r²SCAN-D4. As free-energy barriers, in ωB97M-V, 8 differences between them of over 0.2 eV (0.68 on average) were 29% off, and 100% had the right sign. So ωB97M-V missed our pass mark (tenfold, with differences under 50% off and 85% right in sign). No transition metal's rate was checked, nor the slowing at low pressure. These rates aren't in the simulation.", "Ni(CH2CHCH2)Cp": {"fastest_at_400_°C": "Ni(CH2CHCH2)Cp → NiHCp + CH2CCH2", "doubts": ["Some of these results are doubtful; see the notes after them."], "log10 of a ceiling on the calculated channels' forward rate per second at 200, 300 and 400 °C": {"ωB97M-V": [-7.3, -2.6, 0.7], "PBE0-D3(BJ)": [-8.6, -3.6, -0.2], "r²SCAN-D4": [-12.4, -6.8, -2.9], "ωB97M(2)": [-23.1, -15.6, -10.4], "CCSD(T)": [-15.0, -8.9, -4.7]}, "notes_on_the_results": {"doubts": ["The fastest channel, Ni(CH2CHCH2)Cp → NiHCp + CH2CCH2, needs a change of spin, so its real rate may be lower by many powers of ten.", "ωB97M-V's energy of Ni(CH2CHCH2)Cp → NiHCp + CH2CCH2 is 70 kJ/mol below CCSD(T)'s 337 (both electronic), so the main value is unsure.", "The energy of Ni(CH2CHCH2)Cp → NiHCp + CH2CCH2 by ωB97M(2) lies 97 kJ/mol outside the other functionals' 267 to 313 (all electronic). Either side may be wrong."]}}, "AlH(CH3)2": {"fastest_at_400_°C": "AlH(CH3)2 → AlH(CH3) + CH3", "log10 of a ceiling on the calculated channels' forward rate per second at 200, 300 and 400 °C": {"ωB97M-V": [-20.9, -14.0, -9.5], "PBE0-D3(BJ)": [-19.9, -12.5, -7.8], "r²SCAN-D4": [-18.8, -11.5, -6.9], "ωB97M(2)": [-21.1, -13.9, -9.3], "CCSD(T)": [-20.2, -13.2, -8.7]}, "notes_on_the_results": {"doubts": ["The splitting of Al2H2(CH3)4 or Al3H3(CH3)6 isn't counted as decomposition. In ωB97M-V, under 0.1% of the formula units in 10 Pa are single AlH(CH3)2 at 100 °C, and 99.9% at 400 °C. The total lacks their reactions with each other, and the oligomers' own channels."]}}}}, "simulated_growth": {"about": "Simulated every 25 °C. Growth is the metal's atoms a nm² in the last cycle, and counts from 0.15. It's unlimited, as in chemical vapour deposition, if it's over 30 or if a dose of the precursor by itself still deposits over a quarter as much after 200 to 1,900 s of it, on the shared steps, which lack any traps or routes that this cycle's add. That deposit may then still be changing, by tenfold or more. What one reactant deposits otherwise is named at about that share, and etching is a net loss of the metal. Such rates assume an endless supply of gas. Self-limited growth needn't be saturated, since the cycle may clear the residues that stop a reactant by itself. A window is where growth is self-limited, the metal's share of the deposit is within 9 at.% of the film's, the precursor doesn't go on depositing with its residues, and no foreign solid is named. One is named only if it's favoured at the end of every dose (in unlimited growth, of the precursor's), among the elements and the incomplete set of compounds, nearly all binary, that were calculated. The face also has to hold over one atom a nm² of each of its foreign elements, even if only in whole ligands, so a solid may be favoured within a window too. Of several, the one that gains most for each of its atoms is named, though another may be more stable. All four functionals put every checked deposition from a halide, a carbonyl or RuO4 too far uphill, by about half of its enthalpy's mean size, so a lack of growth, or etching, may be false even where they agree.", "doubt": "Any metal from the precursor by itself grows at this compound face's rates, though it would soon cover the face, so such growth may be false. As the precursor lands, a ligand already lets go of much of its hold on the metal, so its binding includes that, and its first barriers aren't those of the whole molecule. Whether a search finds such a form is partly chance, and can make similar precursors' binding differ by over 2 eV. The precursor's carbon has no sink in the model's main runs, so any that stays shuts the face, and limits the growth by assumption. A lack of deposition by the precursor alone, or a window's upper end, is therefore no sign that it's stable. In the other limit, if its carbon can also become graphite with no barrier, which may be too easy, the precursor alone first goes on depositing at 450 °C in rev-vdW-DF2. Only bare C atoms and chains become graphite, so any other fragments can jam the face, and delay that by over 100 K. In rev-vdW-DF2 at 275 to 325 °C a dose converts or removes nearly all of the main solid in the one layer within reach, so with a deeper reach it might go on. Near or below the simulated amounts of C*, DFT's layers rebuild the face or react, so their saturation is unsure, and a real face may go on reacting. Whether rev-vdW-DF2 has a window rests on which adsorbates are assumed to crowd each other.", "rev-vdW-DF2": {"outcomes": {"75 °C": "the cycles deposit an excess of the co-reactant's metal; the co-reactant by itself, from the clean face, goes on depositing its own metal", "100 to 125 °C": "the cycles deposit an excess of the co-reactant's metal, with solid C favoured; the co-reactant by itself, from the clean face, goes on depositing its own metal", "150 to 250 °C": "the cycles deposit an excess of the co-reactant's metal, off the film's composition, with solid C favoured; the co-reactant by itself, from the clean face, goes on depositing its own metal", "275 to 325 °C": "the cycles deposit an excess of the co-reactant's metal, off the film's composition, with solid C favoured; a dose converts or removes nearly all of the main solid within reach, so the amounts may depend on that assumed depth; the co-reactant by itself, from the clean face, goes on depositing its own metal", "350 to 375 °C": "the cycles deposit an excess of the co-reactant's metal, off the film's composition, with solid C favoured; the co-reactant by itself, from the clean face, goes on depositing its own metal", "400 to 450 °C": "the cycles deposit an excess of the co-reactant's metal, with solid C favoured; the co-reactant by itself, from the clean face, goes on depositing its own metal", "475 to 525 °C": "the cycles deposit an excess of the co-reactant's metal, off the film's composition, with solid C favoured; the co-reactant by itself, from the clean face, goes on depositing its own metal", "550 °C": "the cycles deposit an excess of the co-reactant's metal, off the film's composition, with solid C favoured; a dose converts or removes nearly all of the main solid within reach, so the amounts may depend on that assumed depth; the co-reactant by itself, from the clean face, goes on depositing its own metal", "575 to 600 °C": "the cycles deposit an excess of the co-reactant's metal, off the film's composition, with solid C favoured; a dose converts or removes nearly all of the main solid within reach, so the amounts may depend on that assumed depth; the co-reactant by itself, from the clean face, goes on depositing its own metal; the precursor by itself deposits more if its residues can form Ni3C (which is unstable to its elements at 300 °C, and so stands for an impure film)", "625 to 650 °C": "unlimited growth, off the film's composition, with solid C favoured; a dose converts or removes nearly all of the main solid within reach, so the amounts may depend on that assumed depth; the co-reactant by itself, from the clean face, goes on depositing its own metal; the precursor by itself deposits more if its residues can form Ni3C (which is unstable to its elements at 300 °C, and so stands for an impure film)"}, "°C": [100, 150, 200, 250, 300, 350, 400], "Ni in a cycle": [0.094, 0.16, 0.55, 2.8, 5.6, 1.7, 0.046], "Al in a cycle": [130, 1800, 18000, 130000, 470000, 840000, 1000000], "Ni from the precursor alone, with no sink for its carbon": [0, 0, 0, 0, 0, -0.0083, 0], "Ni from the precursor alone, if its residues can form solids, and its carbon graphite, with no barrier": [0, 0, 0, 0, 0, -0.034, 0.026], "atoms from AlH(CH3)2 alone, in one dose after a long exposure of the clean face": [680, 8000, 54000, 220000, 560000, 840000, 1000000], "still_changing_in_the_last_cycle": "150 and 350 °C", "C left in broken ligands by its first dose": [9.6, 10, 12, 13, 14, 14, 13]}, "r²SCAN+rVV10": {"outcomes": {"50 °C": "no growth of NiAl", "75 °C": "no growth of NiAl; the co-reactant by itself, from the clean face, goes on depositing its own metal", "100 °C": "the cycles deposit an excess of the co-reactant's metal; the co-reactant by itself, from the clean face, goes on depositing its own metal", "125 °C": "the cycles deposit an excess of the co-reactant's metal, with solid Al4C3 favoured; the co-reactant by itself, from the clean face, goes on depositing its own metal", "150 to 250 °C": "the cycles deposit an excess of the co-reactant's metal, with solid C favoured; the co-reactant by itself, from the clean face, goes on depositing its own metal", "275 to 400 °C": "the cycles deposit an excess of the co-reactant's metal, off the film's composition, with solid C favoured; the co-reactant by itself, from the clean face, goes on depositing its own metal", "425 to 525 °C": "the cycles deposit an excess of the co-reactant's metal, with solid C favoured; the co-reactant by itself, from the clean face, goes on depositing its own metal", "550 °C": "unlimited growth, off the film's composition, with solid C favoured; the co-reactant by itself, from the clean face, goes on depositing its own metal", "575 °C": "unlimited growth, off the film's composition, with solid C favoured; the co-reactant by itself, from the clean face, goes on depositing its own metal; the precursor by itself deposits more if its residues can form Ni3C (which is unstable to its elements at 300 °C, and so stands for an impure film)", "600 to 625 °C": "the cycles deposit an excess of the co-reactant's metal, off the film's composition, with solid C favoured; the co-reactant by itself, from the clean face, goes on depositing its own metal; the precursor by itself deposits more if its residues can form Ni3C (which is unstable to its elements at 300 °C, and so stands for an impure film)", "650 °C": "unlimited growth, off the film's composition, with solid C favoured; a dose converts or removes nearly all of the main solid within reach, so the amounts may depend on that assumed depth; the co-reactant by itself, from the clean face, goes on depositing its own metal; the precursor by itself deposits more if its residues can form Ni3C (which is unstable to its elements at 300 °C, and so stands for an impure film)"}, "°C": [100, 150, 200, 250, 300, 350, 400], "Ni in a cycle": [0.018, 0.029, 0.014, 0.091, 0.51, 1.6, 0.17], "Al in a cycle": [1.8, 63, 1000, 11000, 78000, 450000, 1000000], "Ni from the precursor alone, with no sink for its carbon": [0, 0, 0, 0, 0, 0, 0.0055], "Ni from the precursor alone, if its residues can form solids, and its carbon graphite, with no barrier": [0, 0, 0, 0, 0, 0, 0.016], "atoms from AlH(CH3)2 alone, in one dose after a long exposure of the clean face": [3.1, 140, 2600, 29000, 140000, 470000, 1000000], "still_changing_in_the_last_cycle": "75 and 125 °C", "earlier_cycles_that_did_grow_where_the_last_doesn't,_if_ten_or_more": {"75 °C": 86}, "C left in broken ligands by its first dose": [9.6, 10, 11, 13, 14, 14, 14], "at_75_°C_where_the_cycles_give_no_growth": {"left_on_each_nm2": {"AlH2(CH3)*": 8.1, "H*": 7.7, "Al*": 5.9, "CHCHCH*": 4.5}, "most_limiting_step": "None was confirmed. Making 2 H* → H2* ten times faster both ways raises the growth a few cycles later from 0.039 to 0.15, the most of 24 tried that pile up no residue, but that gain fades. Over the last 20 of 200 more cycles the mean growth is 0.017 with that haste, and 0.0075 without. No other step was followed so long."}}, "optB88-vdW": {"outcomes": {"50 to 75 °C": "growth, off the film's composition; the co-reactant by itself, from the clean face, goes on depositing its own metal", "100 °C": "growth, off the film's composition, with solid Al4C3 favoured; the co-reactant by itself, from the clean face, goes on depositing its own metal", "125 °C": "the cycles deposit an excess of the co-reactant's metal, off the film's composition, with solid Al4C3 favoured; the co-reactant by itself, from the clean face, goes on depositing its own metal", "150 to 250 °C": "the cycles deposit an excess of the co-reactant's metal, off the film's composition, with solid C favoured; the co-reactant by itself, from the clean face, goes on depositing its own metal", "275 to 375 °C": "the cycles deposit an excess of the co-reactant's metal, off the film's composition, with solid C favoured; a dose converts or removes nearly all of the main solid within reach, so the amounts may depend on that assumed depth; the co-reactant by itself, from the clean face, goes on depositing its own metal", "400 °C": "the cycles deposit an excess of the co-reactant's metal, off the film's composition, with solid C favoured; the co-reactant by itself, from the clean face, goes on depositing its own metal", "425 to 450 °C": "the cycles deposit an excess of the co-reactant's metal, with solid C favoured; the co-reactant by itself, from the clean face, goes on depositing its own metal", "475 to 550 °C": "the cycles deposit an excess of the co-reactant's metal, off the film's composition, with solid C favoured; the co-reactant by itself, from the clean face, goes on depositing its own metal", "575 °C": "the cycles deposit an excess of the co-reactant's metal, off the film's composition, with solid C favoured; a dose converts or removes nearly all of the main solid within reach, so the amounts may depend on that assumed depth; the co-reactant by itself, from the clean face, goes on depositing its own metal", "600 to 625 °C": "the cycles deposit an excess of the co-reactant's metal, off the film's composition, with solid C favoured; a dose converts or removes nearly all of the main solid within reach, so the amounts may depend on that assumed depth; the co-reactant by itself, from the clean face, goes on depositing its own metal; the precursor by itself deposits more if its residues can form Ni3C (which is unstable to its elements at 300 °C, and so stands for an impure film)", "650 °C": "unlimited growth, off the film's composition, with solid C favoured; a dose converts or removes nearly all of the main solid within reach, so the amounts may depend on that assumed depth; the co-reactant by itself, from the clean face, goes on depositing its own metal; the precursor by itself deposits more if its residues can form Ni3C (which is unstable to its elements at 300 °C, and so stands for an impure film)"}, "°C": [100, 150, 200, 250, 300, 350, 400], "Ni in a cycle": [1.5, 1.9, 2.4, 2.2, 5.8, 5.7, 0.48], "Al in a cycle": [13, 230, 2300, 14000, 64000, 150000, 350000], "Ni from the precursor alone, with no sink for its carbon": [-0.0077, 0, 0, 0, 0, -0.0096, 0], "Ni from the precursor alone, if its residues can form solids, and its carbon graphite, with no barrier": [-0.0077, 0, 0, 0, 0, 0.017, 0.061], "atoms from AlH(CH3)2 alone, in one dose after a long exposure of the clean face": [100, 1300, 9800, 48000, 140000, 260000, 350000], "still_changing_in_the_last_cycle": "50, 125 to 250 and 325 °C", "C left in broken ligands by its first dose": [6.8, 10, 13, 14, 14, 14, 13]}, "RPBE": {"outcomes": {"50 °C": "no growth of NiAl; the co-reactant by itself, from the clean face, goes on depositing its own metal", "75 °C": "no growth of NiAl", "100 °C": "no growth of NiAl, with solid Al4C3 favoured", "125 °C": "no growth of NiAl, with solid Al4C3 favoured; the co-reactant by itself, from the clean face, goes on depositing its own metal", "150 to 450 °C": "the cycles deposit an excess of the co-reactant's metal, with solid C favoured; the co-reactant by itself, from the clean face, goes on depositing its own metal", "475 to 525 °C": "the cycles deposit an excess of the co-reactant's metal, off the film's composition, with solid C favoured; the co-reactant by itself, from the clean face, goes on depositing its own metal", "550 to 625 °C": "unlimited growth, off the film's composition, with solid C favoured; the co-reactant by itself, from the clean face, goes on depositing its own metal; the precursor by itself deposits more if its residues can form Ni3C (which is unstable to its elements at 300 °C, and so stands for an impure film)", "650 °C": "unlimited growth, off the film's composition, with solid C favoured; a dose converts or removes nearly all of the main solid within reach, so the amounts may depend on that assumed depth; the co-reactant by itself, from the clean face, goes on depositing its own metal; the precursor by itself deposits more if its residues can form Ni3C (which is unstable to its elements at 300 °C, and so stands for an impure film)"}, "°C": [100, 150, 200, 250, 300, 350, 400], "Ni in a cycle": [0, 0, 0, 0, 0, 0.021, 0.071], "Al in a cycle": [0.093, 3.4, 62, 160, 2200, 27000, 64000], "Ni from the precursor alone, with no sink for its carbon": [0, 0, 0, 0, 0, -0.0076, 0], "Ni from the precursor alone, if its residues can form solids, and its carbon graphite, with no barrier": [0, 0, 0, 0, 0, -0.014, 0.017], "atoms from AlH(CH3)2 alone, in one dose after a long exposure of the clean face": [0.091, 3.8, 65, 790, 6200, 31000, 64000], "still_changing_in_the_last_cycle": "100 and 225 to 350 °C", "C left in broken ligands by its first dose": [9.6, 12, 12, 12, 12, 12, 12], "at_125_°C_where_the_cycles_give_no_growth": {"left_on_each_nm2": {"Al*": 11, "Al(CH3)*": 5.7, "CHCHCH*": 4.0, "H*": 1.3}, "most_limiting_step": "None was confirmed. Making Ni(CH2CHCH2)(Cp)* → Ni(CH2CHCH2)* + (Cp)* ten times faster both ways raises the growth a few cycles later from 1.8e-05 to 8.8e-05, the most of 31 tried that pile up no residue, but that gain fades. Over the last 20 of 200 more cycles the mean growth is 9.5e-06 with that haste, and 1.1e-05 without. No other step was followed so long."}}, "rev-vdW-DF2, if every adsorbate crowds every other": {"50 °C": "self-limited growth", "75 to 100 °C": "self-limited growth, off the film's composition", "125 to 275 °C": "no growth of NiAl, with solid C favoured; the co-reactant by itself, from the clean face, goes on depositing its own metal", "300 to 425 °C": "the cycles deposit an excess of the co-reactant's metal, with solid C favoured; the co-reactant by itself, from the clean face, goes on depositing its own metal", "450 to 500 °C": "the cycles deposit an excess of the co-reactant's metal, off the film's composition, with solid C favoured; the co-reactant by itself, from the clean face, goes on depositing its own metal", "525 °C": "unlimited growth, off the film's composition, with solid C favoured; the co-reactant by itself, from the clean face, goes on depositing its own metal; the precursor by itself deposits more if its residues can form Ni3C (which is unstable to its elements at 300 °C, and so stands for an impure film)", "550 to 650 °C": "unlimited growth, off the film's composition, with solid C favoured; a dose converts or removes nearly all of the main solid within reach, so the amounts may depend on that assumed depth; the co-reactant by itself, from the clean face, goes on depositing its own metal"}}, "one_simulated_cycle": {"about": "Cycle 100 of rev-vdW-DF2's simulation at 50 °C, on each nm². Only the largest amounts are given.", "doses": [{"dose": "Ni(CH2CHCH2)Cp", "gases_given_off_less_taken_up": {"H2(g)": 1.1, "AlCp(g)": 0.15, "Al(CH2CHCH2)(CH3)2(g)": 0.083, "[AlH(CH3)2]2(g)": 0.043, "Al(CH3)2Cp(g)": 0.034, "Al(CH3)3(g)": 0.0096}, "left_after_its_purge": {"Al*": 12, "H*": 6.6, "AlH2(CH3)*": 4.8, "CHCHCH*": 4.4, "Al(CH3)*": 1.7, "AlH(CH3)*": 0.27}, "change_in_solids": {"Al(s)": -0.61, "NiAl3(s)": 0.18}}, {"dose": "AlH(CH3)2", "gases_given_off_less_taken_up": {"AlH(CH3)2(g)": -7.0, "Al(CH3)3(g)": 6.6, "H2(g)": 4.0, "[AlH(CH3)2]2(g)": -1.6, "Al(CH2CHCH2)(CH3)2(g)": 0.1}, "left_after_its_purge": {"Al*": 12, "H*": 6.9, "AlH2(CH3)*": 5.9, "CHCHCH*": 4.4, "Al(CH3)*": 1.0, "AlH(CH3)*": 0.23}, "change_in_solids": {"Al(s)": 3.2}}]}, "simulated_window_up_to_400_°C": {"rev-vdW-DF2": "none", "r²SCAN+rVV10": "none", "optB88-vdW": "none", "RPBE": "none", "agreement": "No functional has one.", "rev-vdW-DF2, if every adsorbate crowds every other": "50 °C"}}